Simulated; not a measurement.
{"material": "5 layers of WSe₂, stacked as AbA BcB CaC AcA BaB", "series": ["5 layers of WSe₂: the stacking changes"], "method": "Plane-wave PAW DFT in VASP, with static nuclei and a dipole correction, for a free-standing stack. It's relaxed in r²SCAN+rVV10 at 380 eV and 12×12 k-points, and again in each of rev-vdW-DF2, optB86b-vdW and LDA, on that method's own lattice. The lattice is the lone layer's. HSE06-D3(BJ) gives single points on the r²SCAN+rVV10 structures, at 350 eV and 6×6 k-points. Levels are generalised Kohn–Sham ones, on the mesh and the lines of symmetry, or for HSE06 on its mesh and at the main method's edges and valleys. Spin–orbit coupling is left out unless it's named, and starts with spin were tried in r²SCAN+rVV10. Each layer's type of structure is assumed, and it may never have been made in that form. The stacking is chosen, and keeps its threefold symmetry. It needn't be the lowest. The FFT grids are set by hand, so that compared runs share them, and VASP warns wherever one is under its accurate size.", "definitions": "A stacking's letters are its planes' sites from the bottom, with capitals for the anions and a space between layers. Two layers are parallel if the sites run the same way from the first plane of each to its second. The binding energy is against the layers alone on the same lattice, per area of one interface, and a spacing is between the facing planes of atoms. The potential's step is the electrostatic potential in the vacuum above less that below, and so is positive where the dipole points up. An electron's vacuum level is that much higher below than above. The polarisation is the dipole per area, which is ε₀ times the step. The moved electrons are those that cross the middle of a gap as the layers are put together.", "known_errors": ["Against measurements, r²SCAN+rVV10's mean absolute error, as a share of their mean, is 16% for the steps of BN's and four dichalcogenides' parallel stacks of 2 to 6 layers (chiefly Wang et al., arXiv:2108.07659, and Cao et al., arXiv:2407.20303; 14 values, mostly too low; 18% in changes between like cases, with 13 of 16 the right way; mark met); 0.3% for hexagonal layers' lattice constants, against their bulk crystals' (11 values, mostly too high; 2.2% in changes between like cases, with 53 of 53 the right way; mark met); 1.6% for the distances between layers' middles, against their bulk crystals' (13 values, mostly too high; 3.4% in changes between like cases, with 67 of 67 the right way; mark met). The marks are our own, and were set beforehand.", "r²SCAN+rVV10's steps are 10% off measured ones in bilayers and 20% in thicker stacks, for BN and dichalcogenides. It puts MoS₂'s above those of WS₂, MoSe₂ and WSe₂, where the one study of all four puts it lowest.", "The LDA has no long-range dispersion. Its binding energies in an early sample of bilayers differ from r²SCAN+rVV10's by 34% (144 cases, mostly below, and 50% at worst).", "Band edges and gaps weren't checked against measurements. These methods' gaps, HSE06's included, are usually under a free layer's quasiparticle gap."], "layers": [{"layer": "WSe₂", "structure": "trigonal prismatic (H)", "r²SCAN+rVV10": {"own_lattice_constant_A": 3.303, "strain_percent": 0.0, "size_of_its_own_step_V": 0.0}}], "each_layer_against_the_one_below": ["parallel", "parallel", "antiparallel", "parallel"], "lattice_constant_A": {"r²SCAN+rVV10": 3.303, "rev-vdW-DF2": 3.299, "optB86b-vdW": 3.297, "LDA": 3.252}, "binding_energy_meV_per_A2": {"r²SCAN+rVV10": 22.05, "LDA": 12.7}, "spacings_from_the_bottom_A": {"r²SCAN+rVV10": [3.277, 3.27, 3.257, 3.277], "rev-vdW-DF2": [3.185, 3.185, 3.177, 3.185], "optB86b-vdW": [3.197, 3.198, 3.187, 3.198], "LDA": [3.079, 3.087, 3.07, 3.08]}, "potential's_step_mV": {"r²SCAN+rVV10": -48.9, "rev-vdW-DF2": -53.3, "optB86b-vdW": -50.9, "LDA": -65.6, "HSE06-D3(BJ)": -46.1}, "methods_agree_on_its_sign": "yes", "polarisation_pC_per_m": {"r²SCAN+rVV10": -0.433, "rev-vdW-DF2": -0.472, "optB86b-vdW": -0.451, "LDA": -0.581, "HSE06-D3(BJ)": -0.408}, "rise_of_the_mean_potential_at_the_atoms_from_each_layer_to_the_next_mV": {"r²SCAN+rVV10": [-40.2, -48.1, -0.3, 39.7], "rev-vdW-DF2": [-42.6, -52.4, -0.1, 41.8], "rev-vdW-DF2 with spin–orbit coupling": [-42.3, -52.2, -0.1, 41.6], "optB86b-vdW": [-41.1, -50.0, -0.1, 40.3], "LDA": [-52.2, -64.3, 0.2, 50.8], "HSE06": [-37.2, -45.4, -0.2, 36.6]}, "electrons_moved_up_across_each_gap_1e12_per_cm2": {"r²SCAN+rVV10": [1.34, 1.44, 0.0, -1.34]}, "gap_eV": {"r²SCAN+rVV10": 1.235, "rev-vdW-DF2": 1.045, "rev-vdW-DF2 with spin–orbit coupling": 0.911, "optB86b-vdW": 1.07, "LDA": 0.956, "HSE06": 1.629}, "valence_and_conduction_edges_against_the_vacuum_above_eV": {"r²SCAN+rVV10": [-5.034, -3.799], "rev-vdW-DF2": [-5.053, -4.007], "rev-vdW-DF2 with spin–orbit coupling": [-4.999, -4.087], "optB86b-vdW": [-5.017, -3.947], "LDA": [-5.02, -4.063], "HSE06": [-5.211, -3.582]}, "their_places": {"r²SCAN+rVV10": ["Γ, with 2%, 18%, 41%, 32% and 6% on the layers from the bottom", "0.53 of the way from Γ to K, with 16%, 29%, 28%, 19% and 7% on the layers from the bottom"], "rev-vdW-DF2 with spin–orbit coupling": ["Γ, with 2%, 17%, 41%, 33% and 7% on the layers from the bottom", "0.56 of the way from Γ to K, with 30%, 40%, 24%, 6% and 1% on the layers from the bottom"], "HSE06": ["Γ, with 3%, 19%, 40%, 32% and 6% on the layers from the bottom", "0.53 of the way from Γ to K, with 15%, 28%, 29%, 20% and 8% on the layers from the bottom"]}, "r²SCAN+rVV10_structure": {"cell_A": [[2.8606, -1.6516, 0.0], [2.8606, 1.6516, 0.0], [0.0, 0.0, 44.0]], "fractional_positions": {"Se": "0.0000 0.0000 0.1618; 0.0000 0.0000 0.2376; 0.3333 0.3333 0.3121; 0.3333 0.3333 0.3879; 0.6667 0.6667 0.4622; 0.6667 0.6667 0.5380; 0.0000 0.0000 0.6120; 0.0000 0.0000 0.6878; 0.3333 0.3333 0.7623; 0.3333 0.3333 0.8381", "W": "0.3333 0.3333 0.1997; 0.6667 0.6667 0.3500; 0.0000 0.0000 0.5001; 0.6667 0.6667 0.6500; 0.0000 0.0000 0.8002"}}, "run_times": ["r²SCAN+rVV10 relaxation in VASP, 3 runs (3 atoms): 64 to 112 s each on 8 vCPUs (AMD EPYC).", "r²SCAN+rVV10 relaxation in VASP (15 atoms): 1,216 s on 16 vCPUs (AMD EPYC).", "r²SCAN+rVV10 single point and bands in VASP (15 atoms): 421 s on 32 vCPUs (AMD EPYC).", "rev-vdW-DF2 relaxation in VASP, 2 runs (3 atoms): 71 to 74 s each on 8 vCPUs (AMD EPYC).", "rev-vdW-DF2 relaxation in VASP (15 atoms): 382 s on 16 vCPUs (AMD EPYC).", "rev-vdW-DF2 single point and bands in VASP (15 atoms): 249 s on 16 vCPUs (AMD EPYC).", "rev-vdW-DF2 single point and bands with spin–orbit coupling in VASP (15 atoms): 1,086 s on 32 vCPUs (AMD EPYC).", "optB86b-vdW relaxation in VASP, 2 runs (3 atoms): 71 to 81 s each on 8 vCPUs (AMD EPYC, Intel Xeon).", "optB86b-vdW relaxation in VASP (15 atoms): 401 s on 16 vCPUs (AMD EPYC).", "optB86b-vdW single point and bands in VASP (15 atoms): 273 s on 16 vCPUs (Intel Xeon).", "LDA relaxation in VASP, 2 runs (3 atoms): 26 to 29 s each on 8 vCPUs (AMD EPYC).", "LDA relaxation in VASP (15 atoms): 631 s on 16 vCPUs (AMD EPYC).", "LDA single point and bands in VASP (15 atoms): 204 s on 16 vCPUs (AMD EPYC).", "r²SCAN+rVV10 single points with spin in VASP (15 atoms): 1,509 s on 16 vCPUs (AMD EPYC).", "r²SCAN+rVV10 single points of the layers, together and alone, in VASP (15 atoms): 478 s on 16 vCPUs (AMD EPYC).", "HSE06-D3(BJ) single point in VASP (15 atoms): 1,192 s on 32 vCPUs (Intel Xeon)."]}